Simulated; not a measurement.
{"material": "amorphous Sb₅₁Ge₁₂Se₃₇", "family": "selector and phase-change alloys", "design": {"base": "Sb", "second": "Se", "second_percent": 37, "third": "Ge", "third_percent": 12, "fourth": null, "fourth_percent": 0}, "nominal_atomic_percent": {"Ge": 12.0, "Sb": 51.0, "Se": 37.0}, "method": "One cell of this glass, which learned potentials quenched from the melt and DFT then relaxed. One cell's values scatter about the glass's. The melts were cooled under a load, which was chosen to bring six trial glasses near their measured densities. So fast a quench leaves more disorder than a real glass has, and the composition may really crystallise or unmix. VASP then calculated the cells in r²SCAN+rVV10 at one k-point, without spin. A cell counts as relaxed if no force is over 0.15 eV/Å. A learned potential proposes how the ions follow a strain or a field, and directions in which it slides are pinned. That can leave one cell's modulus a fifth too high. The moduli are Voigt's averages, an upper bound. Neighbours are counted within 0.4 Å of the sum of their covalent radii but not across four-membered rings, and their means are over the atoms. The mean bond length averages each kind of bond's median. The formation energy is from the elements' crystals and molecules, whose runs had their own cutoff and k-meshes, with no correction. The electrons' responses are plain r²SCAN's. The spectrum is of independent electrons on a finer mesh, with the empty bands raised by HSE06's shift. Tauc's line is fitted where α is 100,000 to 400,000 per cm. The index is at 1550 nm, from that spectrum alone. The index leaves out the defects' absorption, below the Tauc gap or under 0.25 eV in r²SCAN. A nearly gapless cell's index can be a fifth from the others'.", "check_against_measurements": {"summary": "Against measurements on chalcogenide films and glasses, this method's mean error, and its root-mean-square error in a change, were: density 3% low and 4% (32 cases, and 1 with no value); Young's modulus 14% low and 20% (32 cases); index 7% high and 11% (18 cases); dielectric constant κ 4% high and 24% (8 cases, and 2 with no value); Tauc gap 22% low and 29% (27 cases). Over amorphous materials of all sorts, they were 1% high and 2% for 50 bond lengths, and 1% high and 13% for 53 coordination numbers. Between like materials the Tauc gap did no better than predicting no change. There were too few cases to judge dielectric constant κ. No formation energy or thermal conductivity was compared.", "properties": {"density": {"bar": "met", "least_change_taken_as_resolved": "10%"}, "Young's modulus": {"bar": "missed, with an error in a change of 20%, against a bar of 13% and 44% for predicting no change", "least_change_taken_as_resolved": "22%"}, "refractive index": {"bar": "missed, with an error in a change of 11%, against a bar of 3.5% and 22% for predicting no change", "least_change_taken_as_resolved": "13%"}, "mean bond length": {"bar": "missed, with an error in a change of 2.7% among films, against a bar of 2% and 22% for predicting no change", "least_change_taken_as_resolved": "4%"}, "mean coordination number": {"bar": "missed, with an error in a change of 13% (15% among films), against a bar of 10% and 69% for predicting no change", "least_change_taken_as_resolved": "17%"}}, "failed": {"Tauc gap, between like materials": "an error in a change of 29%, against a bar of 9% and 24% for predicting no change"}}, "atoms_in_the_cell": {"Ge": 12, "Sb": 52, "Se": 38}, "density_g_per_cm3": 5.478, "youngs_modulus_gpa": 24.509, "mean_coordination": 2.804, "mean_bond_length_angstrom": 2.697, "formation_energy_ev_per_atom": -0.047, "refractive_index": 4.323, "tauc_gap_ev": 0.44, "bulk_modulus_gpa": 21.228, "shear_modulus_gpa": 9.372, "hse06_gap_between_levels_at_gamma_ev": 0.539, "failures": ["It gave no response to a field. Its Born charges missed their sum rule by over 0.1 e an atom, as a stalled run's can, and it is left out."], "structure_from_the_learned_potential": {"cubic_cell_side_angstrom": 14.439, "positions_angstrom": {"Ge": [[0.602, 6.943, 1.903], [4.908, 6.365, 9.959], [13.601, 9.525, 0.096], [6.991, 11.758, 3.46], [12.474, 5.924, 6.022], [7.887, 14.099, 3.756], [5.574, 8.124, 13.532], [7.361, 6.536, 14.073], [10.016, 3.454, 14.088], [4.373, 13.414, 2.074], [0.133, 7.198, 11.672], [6.853, 8.1, 2.71]], "Sb": [[1.837, 1.283, 3.661], [14.022, 4.23, 4.631], [3.57, 6.449, 7.613], [11.705, 1.526, 11.583], [3.053, 11.127, 7.457], [5.974, 13.309, 14.409], [1.235, 11.66, 12.674], [5.168, 13.494, 6.821], [8.713, 9.862, 7.488], [3.132, 4.722, 13.254], [7.959, 2.169, 12.641], [5.835, 3.9, 9.673], [3.31, 9.742, 9.933], [8.954, 13.558, 9.263], [2.48, 4.011, 4.228], [2.928, 3.473, 7.125], [9.919, 11.239, 0.697], [2.704, 3.441, 10.342], [8.379, 6.416, 6.076], [3.765, 5.692, 1.554], [10.775, 7.443, 4.671], [5.724, 4.612, 6.879], [13.352, 12.53, 2.867], [12.455, 12.138, 10.698], [8.755, 3.422, 10.06], [12.288, 8.384, 8.729], [3.548, 7.283, 12.044], [12.01, 12.727, 7.809], [10.153, 14.046, 0.533], [5.496, 0.752, 9.21], [6.412, 4.531, 1.09], [9.367, 9.29, 12.319], [12.107, 0.823, 2.71], [1.602, 13.939, 8.632], [14.405, 3.517, 11.542], [1.93, 9.527, 4.319], [1.777, 0.388, 14.257], [3.114, 0.649, 10.851], [6.176, 10.023, 9.652], [11.244, 4.368, 7.786], [10.364, 14.022, 4.729], [6.665, 10.303, 12.472], [10.79, 11.431, 3.557], [14.216, 1.722, 9.018], [11.402, 9.827, 6.322], [8.849, 6.387, 11.864], [4.47, 8.534, 1.488], [7.623, 0.814, 1.327], [4.24, 8.946, 6.006], [4.605, 1.548, 2.676], [0.352, 10.329, 6.686], [11.093, 6.208, 1.786]], "Se": [[13.463, 4.929, 2.083], [7.17, 11.169, 1.132], [13.741, 14.297, 11.534], [6.92, 7.534, 9.515], [0.729, 2.103, 1.417], [1.499, 9.446, 14.052], [6.775, 6.043, 3.909], [13.212, 8.716, 2.266], [10.257, 6.678, 8.657], [4.148, 1.414, 14.392], [2.174, 12.797, 1.417], [13.168, 1.827, 4.933], [0.2, 3.684, 7.386], [2.888, 0.511, 6.581], [8.476, 1.464, 8.234], [1.335, 7.022, 4.274], [6.722, 13.408, 10.623], [12.863, 11.836, 0.173], [9.929, 14.108, 12.347], [9.851, 10.278, 9.888], [11.912, 0.888, 8.157], [0.54, 5.402, 13.454], [0.207, 10.751, 10.436], [6.313, 0.837, 5.158], [12.122, 2.281, 14.021], [7.747, 9.673, 4.374], [13.187, 5.449, 10.408], [10.926, 5.529, 13.273], [12.571, 8.295, 12.809], [8.706, 7.967, 1.123], [9.349, 4.013, 5.975], [8.109, 12.408, 7.006], [6.032, 4.021, 12.894], [3.615, 11.677, 11.668], [14.054, 12.819, 6.109], [9.803, 3.894, 2.013], [14.076, 7.158, 7.253], [4.655, 11.808, 3.859]]}}, "structure_relaxed_by_dft": {"cubic_cell_side_angstrom": 14.57, "positions_angstrom": {"Ge": [[0.536, 6.974, 1.96], [4.95, 6.23, 10.115], [13.731, 9.633, 0.216], [6.95, 11.879, 3.422], [12.478, 6.017, 5.96], [7.915, 14.201, 3.764], [5.662, 8.165, 13.744], [7.548, 6.684, 14.342], [10.114, 3.487, 14.092], [4.419, 13.634, 1.944], [0.262, 7.405, 12.092], [6.863, 8.24, 2.809]], "Sb": [[2.002, 1.527, 3.454], [14.15, 4.219, 4.796], [3.557, 6.404, 7.742], [11.915, 1.789, 11.601], [3.053, 11.135, 7.593], [6.13, 13.353, 14.486], [1.154, 11.797, 12.775], [5.147, 13.484, 6.664], [8.905, 9.928, 7.772], [3.126, 4.642, 13.473], [8.049, 2.083, 12.799], [5.844, 3.709, 9.817], [3.202, 9.663, 10.12], [9.014, 13.663, 9.382], [2.554, 4.247, 4.254], [2.962, 3.567, 7.125], [10.274, 11.402, 0.746], [2.791, 3.3, 10.501], [8.598, 6.51, 5.889], [3.917, 5.677, 1.619], [10.908, 7.533, 4.445], [5.731, 4.566, 7.039], [13.473, 12.541, 3.2], [12.511, 12.44, 10.733], [8.815, 3.214, 10.174], [12.468, 8.386, 8.927], [3.668, 7.24, 12.257], [11.928, 12.849, 7.746], [10.4, 14.247, 0.41], [5.449, 0.566, 9.088], [6.559, 4.606, 1.116], [9.359, 9.285, 12.441], [12.214, 0.656, 2.951], [1.577, 13.991, 8.552], [14.566, 3.633, 11.577], [1.961, 9.579, 4.406], [1.852, 0.597, 14.222], [3.146, 0.428, 10.809], [6.033, 9.986, 9.692], [11.286, 4.596, 7.906], [10.357, 14.043, 4.874], [6.682, 10.312, 12.499], [10.83, 11.441, 3.678], [14.415, 1.774, 9.038], [11.624, 10.065, 6.743], [8.802, 6.422, 11.959], [4.465, 8.536, 1.547], [7.814, 0.71, 1.268], [4.216, 8.91, 6.129], [4.745, 1.664, 2.459], [0.349, 10.44, 6.705], [11.242, 6.223, 1.813]], "Se": [[13.541, 4.941, 2.197], [7.295, 11.274, 1.113], [13.875, 14.522, 11.591], [6.836, 7.54, 9.452], [0.918, 2.396, 1.256], [1.487, 9.637, 14.225], [6.767, 6.154, 3.98], [13.44, 8.848, 2.421], [10.297, 6.897, 8.833], [4.307, 1.469, 14.357], [2.162, 13.157, 1.271], [13.357, 1.748, 5.037], [0.011, 3.861, 7.526], [2.903, 0.363, 6.503], [8.537, 1.384, 8.265], [1.397, 7.051, 4.345], [6.748, 13.574, 10.704], [13.029, 11.952, 0.281], [10.063, 14.425, 12.336], [9.983, 10.425, 10.157], [12.032, 1.134, 8.485], [0.571, 5.402, 13.703], [0.059, 10.912, 10.548], [6.288, 0.858, 5.094], [12.203, 2.318, 14.179], [7.501, 9.83, 4.551], [13.863, 5.773, 10.384], [10.998, 5.341, 12.881], [12.666, 8.278, 13.196], [8.783, 8.134, 1.319], [9.401, 4.041, 6.136], [8.138, 12.399, 7.195], [6.226, 4.102, 13.066], [3.557, 11.633, 11.797], [14.042, 12.962, 6.114], [9.826, 4.006, 1.872], [14.112, 7.294, 7.172], [4.554, 11.913, 3.605]]}}, "run_times": ["melt and quench on a learned NEP in LAMMPS, and an anneal on PET-MAD-S 1.6, 6 runs (98 to 102 atoms): 891 to 1,330 s each on 4 vCPUs (AMD EPYC).", "r²SCAN+rVV10 relaxation in VASP, 6 runs (98 to 102 atoms): 448 to 1,198 s each on 16 vCPUs (AMD EPYC, Intel Xeon).", "r²SCAN response to a field in VASP, 2 runs (98 to 102 atoms): 2,824 to 4,883 s each on 16 vCPUs (AMD EPYC).", "r²SCAN+rVV10 force constants in VASP (98 atoms): 508 s on 16 vCPUs (Intel Xeon).", "r²SCAN+rVV10 elastic constants in VASP, 6 runs (98 to 102 atoms): 955 to 1,389 s each on 16 vCPUs (AMD EPYC, Intel Xeon).", "HSE06 levels in VASP, 4 runs (98 to 102 atoms): 151 to 291 s each on 16 vCPUs (AMD EPYC, Intel Xeon).", "r²SCAN optical spectrum in VASP, 4 runs (98 to 102 atoms): 390 to 715 s each on 16 vCPUs (AMD EPYC, Intel Xeon).", "r²SCAN response to a field in VASP, with no result, 2 runs: 47 to 8,521 s each on 16 vCPUs (AMD EPYC, Intel Xeon)."]}